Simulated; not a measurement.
{"formula": "Zn3MoN4", "space_group": "Pmn2_1", "property": "surface energy and band edges", "of": {"face": "(1 1 0)", "termination": "Zn, with N at 0.10 Å and Zn at 0.35 Å beneath it as cut"}, "method": {"name": "r²SCAN on a slab, with HSE06 for the band edges that are marked so", "program": "dft", "known_error": "In our tests on ten faces, ionisation energies were on average 0.4 eV off in HSE06 and 0.8 in r²SCAN, and up to 1.1 and 1.7 too low (MgO), and seven faces' affinities 0.3 and 0.4 eV off on average, and up to 0.9 and 1.2; the surface energy is untested."}, "notes": ["The cut breaks 13.2 Zn–N (2.02 to 2.03 Å) bonds per nm², for the two new faces together.", "The slab is bare and stoichiometric. A learned potential (PET-OMat) chose its cut and starting positions, from which r²SCAN relaxed it, with its middle held. A reconstruction may have been missed.", "The remaining notes are on the crystal's structure and ground state.", "The gap in r²SCAN is typically 20 to 30% too narrow, by our tests."], "structure": {"cell": {"a": 6.499, "b": 5.622, "c": 5.297}, "sites": [["Zn", "2a", 0, 0.1669, 0], ["Zn", "4b", 0.2486, 0.3323, 0.4989], ["Mo", "2a", 0, 0.8299, 0.5001], ["N", "2a", 0, 0.1429, 0.6163], ["N", "2a", 0, 0.8289, 0.1505], ["N", "4b", 0.2368, 0.6735, 0.6158]], "relaxed_in": "r²SCAN", "starting_structure": "a calculated one from the Materials Project", "slab": {"atoms": 80, "thickness_A": 21.3, "surface_cell": {"a": 5.3, "b": 8.59, "gamma": 90.0}}}, "values": {"surface_energy_J_per_m2": 1.03, "ionisation_energy_eV": 5.57, "electron_affinity_eV": 3.12, "ionisation_energy_hse06_eV": 6.02, "electron_affinity_hse06_eV": 2.73, "gap_at_face_eV": 2.46, "tensile_surface_stress_averaged_over_directions_N_per_m": -1.3, "outer_atoms_move_out_from_slab_middle_A": {"Zn": -0.29}}, "ground_state": {"method": "r²SCAN", "program": "dft", "energy_above_hull_meV_per_atom": 0, "magnetic_order": "none"}, "run_times": {"this_property": ["The learned potential PET-OMat, first guess at the structure, which DFT may not use (16 atoms): 14 s on 4 vCPUs (Intel Xeon).", "The learned potential PET-OMat, screening and relaxations of candidate slabs, 3 runs (at most 128 atoms): from 86 s (1 face) to 7.8 min (13 faces) on 16 vCPUs, summing to 11 min.", "r²SCAN relaxation in a fixed cell (32 atoms, 12 k-points, cell with vacuum, 4 steps): 33 s on 4 vCPUs (AMD EPYC).", "r²SCAN relaxation in a fixed cell, 4 runs (cell with vacuum): from 11 s (32 atoms, 9 k-points, 5 steps) to 38 s (80 atoms, 8 k-points, 5 steps) on 16 vCPUs (AMD EPYC), summing to 82 s.", "r²SCAN relaxation in a fixed cell (48 atoms, 8 k-points, cell with vacuum, 5 steps): 4 s on one H100 GPU.", "r²SCAN single point, 8 runs: from 8 s (16 atoms, 80 k-points) to 50 s (32 atoms, 16 k-points, cell with vacuum) on 4 vCPUs, summing to 3.0 min.", "r²SCAN single point, 5 runs (cell with vacuum): from 20 s (48 atoms, 12 k-points) to 36 s (80 atoms, 12 k-points) on 16 vCPUs, summing to 2.0 min.", "r²SCAN single point with band energies, 3 runs (bands at 22 k-points, cell with vacuum): from 28 s (48 atoms, 16 k-points) to 82 s (80 atoms, 12 k-points) on 16 vCPUs (AMD EPYC), summing to 2.5 min.", "r²SCAN single point with band energies, 2 runs (16 atoms, bands at 1 k-point): 6 s (32 k-points) and 7 s (54 k-points) on 4 vCPUs (AMD EPYC).", "HSE06 single point with band energies (16 atoms, 54 k-points, bands at 7 k-points): 31 s on 16 vCPUs (AMD EPYC 9R45).", "HSE06 single point, 3 runs (6 k-points, cell with vacuum): from 2.8 min (32 atoms) to 10 min (48 atoms) on 16 vCPUs, summing to 17 min.", "Together these used 9.5 vCPU-hours and 4 s of an H100.", "These runs were for 3 cuts of its faces together."]}}